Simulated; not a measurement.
{"formula": "Y2Ni2Sn", "space_group": "P4/mbm", "property": "plasma frequency and Fermi velocity", "method": {"name": "r²SCAN", "program": "The DFT code and BoltzTraP2 26.3.1", "known_error": "In our tests on 28 metals, its plasma frequencies missed the measured ones by 13% in the median and were mostly too high, most of all in the magnets Fe and FeSn, at 1.7 and 2.6 times the measured."}, "notes": ["BoltzTraP2 interpolated the bands from 684 irreducible k-points. The sums over the Fermi surface are at 300 K, without spin–orbit coupling. The plasma frequency is Drude's, unscreened. All electrons are taken to have one mean free path λ, which isn't calculated. Correlations that make electrons heavier are left out."], "caution": "The crystal's structure or ground state is in some doubt; see the notes after the results.", "values": {"plasma_frequency_eV": 3.89, "rms_fermi_velocity_1e5_m_per_s": 4.72, "resistivity_times_mean_free_path_1e-16_ohm_m2": 16.5, "lowest_plasma_frequency_eV": 3.02, "highest_plasma_frequency_eV": 5.21, "resistivity_times_mean_free_path_along_best_axis_1e-16_ohm_m2": 10.4, "resistivity_times_mean_free_path_along_worst_axis_1e-16_ohm_m2": 23.6}, "structure": {"cell": {"a": 7.329, "c": 3.681}, "sites": [["Y", "4g", 0.1762, 0.6762, 0], ["Ni", "4h", 0.3818, 0.8818, 0.5], ["Sn", "2b", 0, 0, 0.5]], "relaxed_in": "r²SCAN", "starting_structure": "a calculated one from the Open Quantum Materials Database"}, "ground_state": {"method": "r²SCAN", "program": "dft", "energy_above_hull_meV_per_atom": 37, "magnetic_order": "none"}, "notes_on_the_results": {"notes": ["The plasma frequency is 3.02 eV in the ab plane and 5.21 along c, with a root mean square of 3.89. On their own k-mesh, these sums have 0.51 states per eV and atom at the Fermi level.", "The resistivity times λ is 23.6 × 10⁻¹⁶ Ω m² in the ab plane and 10.4 along c, with a harmonic mean of 16.5.", "The remaining notes are on the crystal's structure and ground state.", "Another structure of this formula, one from the Materials Project in space group Immm, lies 18 meV per atom below the crystal."]}, "run_times": {"this_property": ["r²SCAN single point with band energies (10 atoms, 216 k-points, bands at 54 k-points): 32 s on 4 vCPUs (Intel Xeon).", "r²SCAN single point with band energies, 6 runs (10 atoms, 216 k-points): from 11 s (bands at 270 k-points) to 48 s (bands at 684 k-points) on 16 vCPUs, summing to 2.9 min.", "BoltzTraP2, band interpolation and Boltzmann transport, 4 runs (10 atoms): from 3 s (9 bands, 54 irreducible k-points) to 6 s (10 bands, 684 irreducible k-points) on 4 vCPUs (AMD EPYC), summing to 16 s.", "Together these used 49 vCPU-minutes."]}}